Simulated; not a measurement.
{"formula": "SrRh2SnSb", "space_group": "P4/nmm", "property": "Mössbauer parameters", "of": {"nucleus": "121Sb"}, "method": {"name": "r²SCAN", "program": "dft", "known_error": "In our tests its isomer shifts missed 16 measured ones by 0.5 mm/s on average, and its quadrupole couplings missed 83 measured ones of various elements, three of them Sb's, by 10% in the median."}, "notes": ["The parameters are for atoms at rest. Velocities are for the γ ray of 37.13 keV. The coupling is eQVzz, for the ground level's tabulated quadrupole moment Q of −543 mb (Stone, IAEA, INDC(NDS)-0833, 2021).", "The hyperfine field rests on the calculated magnetic order, leaves out its orbital and dipolar parts, and isn't given as a value. At Sb in Pd₂MnSb it was 15% too large (Phys. Rev. C 13, OSTI 7362589).", "The isomer shift is against InSb, from the density at the nucleus by a straight line that is fitted to the measured shifts of 16 sites. In our tests that line put InSb itself at +0.47 mm/s, and not at zero. How well it ranks similar crystals hasn't been tested.", "Spin–orbit coupling is left out, which can move the gradients at and beside Sn and Sb. In our tests it moved some heavy elements' by next to nothing, and Bi's in Bi₂Se₃ by over half.", "The gradients are those of the magnetic state, whose order, uneven filling of the orbitals or slight distortion can give a site a gradient or an asymmetry that the structure's symmetry forbids."], "caution": "The crystal's structure or ground state is in some doubt; see the notes after the results.", "structure": {"origin_choice": 2, "cell": {"a": 4.489, "c": 10.916}, "sites": [["Sr", "2c", 0.25, 0.25, 0.2479], ["Rh", "2a", 0.75, 0.25, 0], ["Rh", "2c", 0.25, 0.25, 0.6326], ["Sn", "2b", 0.75, 0.25, 0.5], ["Sb", "2c", 0.25, 0.25, 0.8723]], "relaxed_in": "r²SCAN", "starting_structure": "a calculated one from the Open Quantum Materials Database"}, "values": {"sites": {"Sb": {"isomer_shift_mm_per_s": 1.78, "quadrupole_coupling_mm_per_s": 2.24, "Vzz_1e21_V_per_m2": -5.1, "asymmetry": 0, "Vzz_axis": "along c (towards a neighbouring Rh)", "contact_hyperfine_field_T": null}}}, "ground_state": {"method": "r²SCAN", "program": "dft", "energy_above_hull_meV_per_atom": 0, "magnetic_order": "antiferromagnetic", "kind_of_order_is_decided_in_this_method": false}, "notes_on_the_results": {"notes": ["At Sb the calculation gives a contact hyperfine field of size 3.2 T.", "By Löwdin's projections, Sb's valence shell holds 1.46 s and 3.39 p electrons, of which the p orbital along the axis of Vzz holds 1.13 electrons, and the two across it 1.13 each on average. These counts move charge from anions to cations, so they compare only between sites with like neighbours, and to about 0.03 electron. In our tests an imbalance of under 0.2 electron followed the gradient poorly. In a few test crystals an s electron was worth about −19 mm/s of shift, and a p electron +1.", "The remaining notes are on the crystal's structure and ground state.", "The magnetic order is undecided, since the lowest states are too close to rank with confidence. DFT often gives a metal weak moments that the real one lacks, so this one's may not be real."]}, "run_times": {"this_property": ["r²SCAN single point with electric field gradients, 2 runs (20 atoms, spin-polarised): 47 s (256 k-points) and 87 s (392 k-points) on 16 vCPUs (AMD EPYC).", "r²SCAN single point (20 atoms, 256 k-points, spin-polarised): 39 s on 16 vCPUs (AMD EPYC).", "Together these used 46 vCPU-minutes."]}}